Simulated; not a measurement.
{"molecule": "ScCp3", "what": "How tris(cyclopentadienyl)scandium ionises, takes up an electron and breaks into ions, in the gas", "formula": "C15H15Sc", "ligands": {"Cp": "cyclopentadienyl"}, "about": "Each species is calculated as one molecule in vacuum, in its lowest form found. Molecules are chosen to fill series, and some have never been made.", "series": ["The ions of MCp3, in the gas", "The ions of ScCp2X, in the gas", "The ions of ScX3, in the gas", "The ions of ScCpₙ, in the gas", "The ions of ScCp₃₋ₙHₙ, in the gas", "The ions of ScCp₃₋ₙ(SiH3)ₙ, in the gas", "The ions of ScCp₃₋ₙBrₙ, in the gas", "The ions of ScCp₃₋ₙ(SH)ₙ, in the gas", "Ions by the loss of Cp from MCp3, in the gas", "Ions by the loss of Cp from ScCp2X, in the gas", "Ions by the loss of X from ScCp2X, in the gas", "Ions by the loss of X from ScX3, in the gas", "Ions by the loss of Cp from ScCpₙ, in the gas"], "method": {"program": "PySCF 2.15.1, with density fitting. Our own code converges most of its orbitals, by direct minimisation, moves the atoms, and does some of its sums in a faster order.", "structures": "Relaxed in ωB97X-D3(BJ) and def2-TZVP (def2-SVP on C and H past 12 atoms), with core potentials beyond Kr, and with diffuse s and p functions for an anion. Differences of its forces gave the harmonic vibrations. Hirshfeld's charges and spins rest on spherical, spin-restricted Hartree–Fock atoms in their ground configurations, with fractional fillings.", "search": "A neutral's shapes, conformers and spins were searched with the learned potential OrbMol-v2, and then with DFT. Each ion was relaxed in its likely spins, first in def2-SVP, from the neutral's structure, from forms that the potential proposed and, with up to 8 atoms, from stretched and bent ones. It's the lowest form that any start reached, even if its bonds changed. Other isomers weren't searched for, and may lie lower. For ScCp3⁻, a low form with other bonds that the search had passed over was then tried in ωB97M-V. Whatever its spin, such a further form is given only if, with the shared terms, it's over 0.05 eV below the first in ωB97M-V, and below it in another functional too.", "energies": "Differences of single points on those structures, with all electrons and scalar relativity (X2C), in x2c-TZVPPall with diffuse s, p and d functions (on H, x2c-TZVPall with a diffuse s). Each electronic state is the lowest found in ωB97X-D3(BJ), and the other methods start from it. Open shells are unrestricted, and so is a singlet where that was found to lower it. The main method is ωB97M-V, whose VV10 term is added after convergence, and B2GP-PLYP is a double hybrid. Each species has the spin that is lowest in ωB97M-V, unless all three other functionals put another lower. PBE0, and r²SCAN more so, tend to spread a hole or an extra electron too widely, which makes such ions too stable. An anion counts only if it holds its electron, in ωB97M-V and at its own structure, since the energy of one that doesn't depends on the basis.", "shared_terms": "Every method's value includes the same spin–orbit shift, from two-component X2C with Boettger's screening, in a split-valence basis, with 30% exact and 70% non-collinear Slater exchange, whose spin part is scaled where a transition metal's spin would otherwise change. In tests that scaling itself lowered a state by up to 0.14 eV (2% of an ionisation energy), and which states had it isn't recorded. The shift can also miss much of a degenerate level's lowering, which matters most in small radicals of heavy metals. Adiabatic values and thresholds are for 0 K, with the same unscaled zero-point energies. Vertical ones have none. An affinity is positive where the anion lies below the neutral.", "neutrals_whose_search_was_refined_in_PBE0-D3(BJ)_in_dft": ["ScCp3", "ScCp2", "Cp"]}, "checks_against_measurements": ["On 24 measured vertical ionisation energies of transition metals' compounds (d⁰ and d¹⁰ halides and oxides, metallocenes and two carbonyls), ωB97M-V is off by a mean of 0.22 eV (2.3%), which passes the limit of 5% that was set beforehand, as do its trends. It had no case like this one, so this counts as unchecked.", "On 23 measured adiabatic ionisation energies of transition metals' compounds (small oxides, carbonyls, Cp compounds and three monofluorides), ωB97M-V is off by a mean of 0.22 eV (2.9%), which passes the limit of 5% that was set beforehand, as do its trends. It had no case like this one, so this counts as unchecked.", "On 36 measured adiabatic electron affinities of transition metals' compounds (mostly oxides and carbonyls, with only two halides), ωB97M-V is off by a mean of 0.20 eV (9.8%), which passes the limit of 12% that was set beforehand, as do its trends. It had no case like this one, so this counts as unchecked.", "On 14 measured vertical detachment energies (two thirds of them of metal halides' closed-shell anions), ωB97M-V is off by a mean of 0.13 eV (2.7%), but that is too few to judge. It gave no value for 1 more. Its mean signed error is -2.0%, and its largest is 0.22 eV. Its differences between related molecules are 17% off, and 5 of the 5 that are clearly not zero have the right sign. The other methods' mean errors are PBE0-D3(BJ) 11.1% on 14, r²SCAN-D4 15.0% on 14, B2GP-PLYP-D3(BJ) 5.4% on 14, CCSD(T) 1.2% on 14.", "On 16 measured thresholds of dissociative ionisation (of halomethanes, three hydrides and three carbonyls), ωB97M-V is off by a mean of 0.25 eV (2.1%), which passes the limit of 3% that was set beforehand, as do its trends. It had no case like this one, so this counts as unchecked.", "Vertical affinities and the other thresholds have no check of their own."], "check_of_the_search": "120 of these molecules, of up to 25 atoms, were drawn at random and calculated again from other starts, with twice the search. Of 63 main-group ones, 59 kept their ionisation energies and adiabatic affinity within 0.05 eV (about 0.5% of an ionisation energy), and in 1 a value changed by over 0.2 eV or only one search found the ion. Of 57 with a transition metal, 54 kept their ionisation energies and adiabatic affinity within 0.05 eV (about 0.5% of an ionisation energy), and in none a value changed by over 0.2 eV or only one search found the ion.", "check_in_a_second_code": "Psi4 1.11 repeated ωB97M-V's single points for 56 small molecules drawn at random, from its own first guess and with no search for the electronic state. Of 99 adiabatic ionisation energies and affinities, 88 agree within 0.02 eV (about 0.2% of an ionisation energy, or 1% of an affinity), and 9 differ by over 0.1 eV. In 8 of those Psi4's total energies are the higher, as they would be if it stopped in a higher state. The median difference is 0.3 meV. ", "doubts": ["Some of these results are doubtful; see the notes after them."], "ionisation": {"vertical_ionisation_energy": {"eV": {"ωB97M-V": 6.96, "PBE0-D3(BJ)": 6.64, "r²SCAN-D4": 6.52, "B2GP-PLYP-D3(BJ)": 6.73}, "agreement": "They agree on its sign, and span 0.44 eV (6% of ωB97M-V's).", "of_which_eV": {"spin–orbit": 0.0}}, "adiabatic_ionisation_energy": {"eV": {"ωB97M-V": 6.81, "PBE0-D3(BJ)": 6.52, "r²SCAN-D4": 6.43, "B2GP-PLYP-D3(BJ)": 6.6}, "agreement": "They agree on its sign, and span 0.38 eV (6% of ωB97M-V's).", "of_which_eV": {"zero-point": 0.0, "spin–orbit": 0.0}}, "the_ion's_relaxation_from_the_neutral's_structure_in_ωB97M-V_eV": -0.15, "the_orbital_that_is_emptied_in_ωB97M-V": {"percent_on": {"C 2p": 98}, "rms_radius_Å": 2.8, "without_that_electron_it_is_a": "doublet"}}, "attachment": {"vertical_electron_affinity": {"eV": {"ωB97M-V": 0.35, "PBE0-D3(BJ)": 0.33, "r²SCAN-D4": 0.38, "B2GP-PLYP-D3(BJ)": 0.18}, "agreement": "They agree on its sign, and span 0.20 eV (57% of ωB97M-V's).", "of_which_eV": {"spin–orbit": 0.0}}, "adiabatic_electron_affinity": {"eV": {"ωB97M-V": 0.66, "PBE0-D3(BJ)": 0.6, "r²SCAN-D4": 0.67, "B2GP-PLYP-D3(BJ)": 0.44}, "agreement": "They agree on its sign, and span 0.23 eV (35% of ωB97M-V's).", "of_which_eV": {"zero-point": 0.12, "spin–orbit": 0.0}}, "anion's_vertical_detachment_energy": {"eV": {"ωB97M-V": 0.67, "PBE0-D3(BJ)": 0.61, "r²SCAN-D4": 0.64, "B2GP-PLYP-D3(BJ)": 0.45}, "agreement": "They agree on its sign, and span 0.22 eV (33% of ωB97M-V's).", "of_which_eV": {"spin–orbit": 0.0}}, "the_ion's_relaxation_from_the_neutral's_structure_in_ωB97M-V_eV": -0.18, "the_extra_electron's_orbital_in_the_relaxed_anion_in_ωB97M-V": {"percent_on": {"Sc 3d": 66, "C 2p": 10, "Sc 4s": 9, "beyond the free atoms' filled and partly filled shells": 14}, "rms_radius_Å": 1.7, "without_that_electron_it_is_a": "singlet"}}, "breaking": {"a_threshold_is": "The least energy that an electron has to bring, for two parts at rest in their lowest forms. An ion can appear later than that, since no barrier or rate of breaking is calculated, and attachment happens only at the molecule's resonances, which aren't calculated either. A negative threshold means that the step gives out energy. To break a bond into neutrals or an ion pair, an electron usually has to excite the molecule first, which can take several eV more than the energy given. Only the breaks that are listed were calculated, and another, such as one within a ligand or the loss of H2 or HX, may need less.", "breaks": [{"parts": [{"species": "ScCp2", "name": "bis(cyclopentadienyl)scandium", "spins": {"ScCp2": "doublet", "ScCp2⁺": "singlet", "ScCp2⁻": "triplet"}, "in_ωB97M-V_eV": {"adiabatic ionisation energy": 5.19, "adiabatic electron affinity": -0.15}}, {"species": "Cp", "name": "cyclopentadienyl radical", "spins": {"Cp": "doublet", "Cp⁺": "triplet", "Cp⁻": "singlet"}, "in_ωB97M-V_eV": {"adiabatic ionisation energy": 8.32, "adiabatic electron affinity": 1.78}}], "thresholds": [{"bond dissociation energy at 0 K": "ScCp3 → ScCp2 + Cp", "eV": {"ωB97M-V": 2.99, "PBE0-D3(BJ)": 2.91, "r²SCAN-D4": 2.93, "B2GP-PLYP-D3(BJ)": 3.29}, "agreement": "They agree on its sign, and span 0.38 eV (13% of ωB97M-V's).", "of_which_eV": {"zero-point": -0.27, "spin–orbit": 0.0}}, {"dissociative ionisation": "e⁻ + ScCp3 → ScCp2⁺ + Cp + 2 e⁻", "eV": {"ωB97M-V": 8.18, "PBE0-D3(BJ)": 8.07, "r²SCAN-D4": 8.11, "B2GP-PLYP-D3(BJ)": 8.33}, "agreement": "They agree on its sign, and span 0.26 eV (3% of ωB97M-V's).", "of_which_eV": {"zero-point": -0.18, "spin–orbit": 0.0}, "dissociation_energy_of_ScCp3⁺_into_these_in_ωB97M-V_eV": 1.37}, {"dissociative ionisation": "e⁻ + ScCp3 → ScCp2 + Cp⁺ + 2 e⁻", "eV": {"ωB97M-V": 11.31, "PBE0-D3(BJ)": 11.15, "r²SCAN-D4": 11.13, "B2GP-PLYP-D3(BJ)": 11.47}, "agreement": "They agree on its sign, and span 0.34 eV (3% of ωB97M-V's).", "of_which_eV": {"zero-point": -0.19, "spin–orbit": 0.0}, "dissociation_energy_of_ScCp3⁺_into_these_in_ωB97M-V_eV": 4.5}, {"dissociative attachment": "e⁻ + ScCp3 → ScCp2⁻ + Cp", "eV": {"ωB97M-V": 3.14, "PBE0-D3(BJ)": 2.82, "r²SCAN-D4": 2.71, "B2GP-PLYP-D3(BJ)": 3.35}, "agreement": "They agree on its sign, and span 0.64 eV (20% of ωB97M-V's).", "of_which_eV": {"zero-point": -0.27, "spin–orbit": 0.0}, "dissociation_energy_of_ScCp3⁻_into_these_in_ωB97M-V_eV": 3.8}, {"dissociative attachment": "e⁻ + ScCp3 → ScCp2 + Cp⁻", "eV": {"ωB97M-V": 1.21, "PBE0-D3(BJ)": 1.17, "r²SCAN-D4": 1.24, "B2GP-PLYP-D3(BJ)": 1.45}, "agreement": "They agree on its sign, and span 0.28 eV (23% of ωB97M-V's).", "of_which_eV": {"zero-point": -0.27, "spin–orbit": 0.0}, "dissociation_energy_of_ScCp3⁻_into_these_in_ωB97M-V_eV": 1.86}, {"ion pair": "e⁻ + ScCp3 → ScCp2⁺ + Cp⁻ + e⁻", "eV": {"ωB97M-V": 6.4, "PBE0-D3(BJ)": 6.33, "r²SCAN-D4": 6.42, "B2GP-PLYP-D3(BJ)": 6.49}, "agreement": "They agree on its sign, and span 0.16 eV (3% of ωB97M-V's).", "of_which_eV": {"zero-point": -0.18, "spin–orbit": 0.0}}]}], "notes": ["In ωB97M-V the lowest dissociative ionisation here is e⁻ + ScCp3 → ScCp2⁺ + Cp + 2 e⁻, at 8.18 eV. It's the lowest in the other methods too.", "In ωB97M-V the lowest dissociative attachment here is e⁻ + ScCp3 → ScCp2 + Cp⁻, at 1.21 eV. It's the lowest in the other methods too."]}, "structures": [{"species": "ScCp3", "spin": "singlet", "in_ωB97X-D3(BJ)": {"parts": [{"part": "Sc", "count": 1, "Hirshfeld_charge_e": 0.43}, {"part": "Cp", "count": 3, "distances_Å": {"Sc–C": [2.515, 2.515, 2.553, 2.554, 2.623]}, "Hirshfeld_charge_e": -0.15}], "angles_degrees": {"Cp–Sc–Cp": [120]}, "zero_point_energy_eV": 6.956, "atoms_Å": "Sc 0.000 0.000 0.000; C 0.574 0.466 2.404; C 1.085 1.581 1.686; C -0.012 2.328 1.209; C -1.196 1.641 1.549; C -0.833 0.503 2.319; H 1.173 -0.277 2.927; H 2.139 1.842 1.573; H 0.047 3.245 0.628; H -2.214 1.956 1.313; H -1.529 -0.207 2.764; C 1.048 -2.236 0.649; C 0.689 -2.308 -0.724; C -0.718 -2.272 -0.808; C -1.233 -2.176 0.513; C -0.142 -2.209 1.405; H 2.064 -2.252 1.047; H 1.387 -2.384 -1.557; H -1.315 -2.312 -1.718; H -2.289 -2.140 0.788; H -0.205 -2.162 2.490; C 0.847 1.788 -1.554; C 1.288 0.567 -2.129; C 0.154 -0.118 -2.614; C -0.993 0.626 -2.267; C -0.561 1.825 -1.639; H 1.491 2.556 -1.130; H 2.326 0.242 -2.226; H 0.159 -1.081 -3.119; H -2.026 0.356 -2.490; H -1.210 2.627 -1.292"}}, {"species": "ScCp3⁺", "spin": "doublet", "⟨S²⟩_in_ωB97M-V": 0.77, "starts_relaxed": {"by the learned potential": 28, "by DFT": 2}, "in_ωB97X-D3(BJ)": {"parts": [{"part": "Sc", "count": 1, "Hirshfeld_charge_e": 0.41, "Hirshfeld_spin": -0.07}, {"part": "Cp", "count": 3, "distances_Å": {"Sc–C": [2.502, 2.505, 2.509, 2.51, 2.534]}, "Hirshfeld_charge_e": 0.2, "Hirshfeld_spin": 0.36}], "angles_degrees": {"Cp–Sc–Cp": [120]}, "zero_point_energy_eV": 6.961, "atoms_Å": "Sc 0.000 0.000 0.000; C 0.584 0.447 2.400; C 1.095 1.524 1.659; C -0.009 2.260 1.146; C -1.207 1.585 1.514; C -0.850 0.484 2.310; H 1.173 -0.257 2.988; H 2.147 1.793 1.555; H 0.049 3.214 0.626; H -2.222 1.908 1.279; H -1.543 -0.187 2.815; C 1.067 -2.177 0.614; C 0.705 -2.293 -0.738; C -0.730 -2.257 -0.819; C -1.236 -2.123 0.484; C -0.131 -2.119 1.380; H 2.082 -2.199 1.013; H 1.392 -2.441 -1.570; H -1.325 -2.368 -1.724; H -2.289 -2.098 0.766; H -0.193 -2.144 2.466; C 0.864 1.787 -1.534; C 1.293 0.561 -2.068; C 0.142 -0.140 -2.525; C -1.009 0.632 -2.203; C -0.570 1.832 -1.619; H 1.511 2.584 -1.169; H 2.328 0.235 -2.180; H 0.147 -1.069 -3.091; H -2.042 0.369 -2.435; H -1.204 2.671 -1.337"}}, {"species": "ScCp3⁻", "spin": "doublet", "⟨S²⟩_in_ωB97M-V": 0.75, "starts_relaxed": {"by the learned potential": 28, "by DFT": 3}, "in_ωB97X-D3(BJ)": {"parts": [{"part": "Sc", "count": 1, "Hirshfeld_charge_e": 0.29, "Hirshfeld_spin": 0.74}, {"part": "Cp", "count": 3, "distances_Å": {"Sc–C": [2.617, 2.617, 2.627, 2.627, 2.635]}, "Hirshfeld_charge_e": -0.43, "Hirshfeld_spin": 0.09}], "angles_degrees": {"Cp–Sc–Cp": [120]}, "zero_point_energy_eV": 6.836, "atoms_Å": "Sc 0.000 0.000 0.000; C 1.322 -2.173 0.615; C 1.982 -1.134 1.315; C 2.578 -0.265 0.368; C 2.327 -0.800 -0.921; C 1.555 -1.973 -0.770; H 0.757 -2.994 1.061; H 2.001 -1.006 2.396; H 3.150 0.637 0.591; H 2.638 -0.351 -1.865; H 1.163 -2.596 -1.575; C -1.833 1.371 1.306; C -0.590 1.977 1.610; C 0.152 1.060 2.400; C -0.618 -0.114 2.552; C -1.842 0.067 1.857; H -2.632 1.819 0.718; H -0.270 2.979 1.317; H 1.161 1.223 2.779; H -0.313 -1.022 3.072; H -2.654 -0.659 1.785; C -0.108 1.147 -2.350; C -0.153 -0.242 -2.620; C -1.363 -0.761 -2.101; C -2.095 0.324 -1.553; C -1.323 1.497 -1.706; H 0.700 1.832 -2.614; H 0.627 -0.819 -3.114; H -1.689 -1.802 -2.139; H -3.065 0.250 -1.061; H -1.586 2.493 -1.348"}}], "notes_on_the_results": {"doubts": ["The singlet of ScCp2⁻ lies too close to its triplet to be sure of its spin."]}, "run_times": ["ωB97X-D3(BJ) relaxations of a neutral species, with its vibrations, and its single points in four functionals and with spin–orbit coupling, and its ions at that structure, its Hartree–Fock orbitals and its dipole in small fields, in PySCF, 2 runs (21 to 31 atoms): 1,344 to 3,921 s each on 16 vCPUs (AMD EPYC).", "search over the ions' shapes, conformers and spins, with the learned potential OrbMol-v2, 3 runs (10 to 31 atoms): 28 to 382 s each on 4 vCPUs (AMD EPYC).", "ωB97X-D3(BJ) relaxations of a cation, with its vibrations, and its single points in four functionals and with spin–orbit coupling, in PySCF, 2 runs (21 to 31 atoms): 1,073 to 3,981 s each on 16 vCPUs (AMD EPYC).", "ωB97X-D3(BJ) relaxations of an anion, with its vibrations, and its single points in four functionals and with spin–orbit coupling, in PySCF, 3 runs (21 to 31 atoms): 2,262 to 6,183 s each on 16 vCPUs (AMD EPYC).", "ωB97X-D3(BJ) relaxations of a neutral species, with its vibrations, and its single points in four functionals and with spin–orbit coupling, and its ions at that structure, its Hartree–Fock orbitals and its dipole in small fields, in PySCF (10 atoms): 519 s on 4 vCPUs (AMD EPYC).", "ωB97X-D3(BJ) relaxations of a cation, with its vibrations, and its single points in four functionals and with spin–orbit coupling, in PySCF (10 atoms): 537 s on 4 vCPUs (AMD EPYC).", "ωB97X-D3(BJ) relaxations of an anion, with its vibrations, and its single points in four functionals and with spin–orbit coupling, in PySCF (10 atoms): 441 s on 4 vCPUs (AMD EPYC)."]}